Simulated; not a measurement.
{"formula": "BaPd5P3", "space_group": "Cmcm", "property": "plasma frequency and Fermi velocity", "method": {"name": "r²SCAN", "program": "The DFT code and BoltzTraP2 26.3.1", "known_error": "In our tests on 28 metals, its plasma frequencies missed the measured ones by 13% in the median and were mostly too high, most of all in the magnets Fe and FeSn, at 1.7 and 2.6 times the measured."}, "notes": ["BoltzTraP2 interpolated the bands from 816 irreducible k-points. The sums over the Fermi surface are at 300 K, without spin–orbit coupling. The plasma frequency is Drude's, unscreened. All electrons are taken to have one mean free path λ, which isn't calculated. Correlations that make electrons heavier are left out."], "structure": {"cell": {"a": 3.879, "b": 12.718, "c": 12.762}, "sites": [["Ba", "4c", 0, 0.1497, 0.25], ["Pd", "4a", 0, 0, 0], ["Pd", "8f", 0, 0.209, 0.5725], ["Pd", "8f", 0, 0.437, 0.1456], ["P", "4c", 0, 0.8734, 0.25], ["P", "8f", 0, 0.3863, 0.5365]], "relaxed_in": "r²SCAN", "starting_structure": "a calculated one from the Alexandria database"}, "values": {"plasma_frequency_eV": 2.54, "rms_fermi_velocity_1e5_m_per_s": 3.42, "resistivity_times_mean_free_path_1e-16_ohm_m2": 29.2, "lowest_plasma_frequency_eV": 1.69, "highest_plasma_frequency_eV": 3.24, "resistivity_times_mean_free_path_along_best_axis_1e-16_ohm_m2": 19.1, "resistivity_times_mean_free_path_along_worst_axis_1e-16_ohm_m2": 55.2}, "ground_state": {"method": "r²SCAN", "program": "dft", "energy_above_hull_meV_per_atom": 3, "magnetic_order": "none"}, "notes_on_the_results": {"notes": ["The plasma frequency is 3.24 eV along a, 2.45 along c and 1.69 along b, with a root mean square of 2.54. On their own k-mesh, these sums have 0.37 states per eV and atom at the Fermi level.", "The resistivity times λ is 19.1 × 10⁻¹⁶ Ω m² along a, 31.0 along c and 55.2 along b, with a harmonic mean of 29.2."]}, "run_times": {"this_property": ["r²SCAN single point with band energies, 8 runs (18 atoms, 180 k-points): from 16 s (bands at 54 k-points) to 53 s (bands at 320 k-points) on 16 vCPUs (AMD EPYC), summing to 4.7 min.", "BoltzTraP2, band interpolation and Boltzmann transport, 4 runs (18 atoms): from 3 s (7 bands, 54 irreducible k-points) to 6 s (8 bands, 816 irreducible k-points) on 4 vCPUs (AMD EPYC), summing to 15 s.", "Together these used 76 vCPU-minutes."]}}